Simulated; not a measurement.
{"step": "Al(CH2CHCH2)(C2H5)* → Al(CH2CHCH2)* + C2H5*", "face": "RhAl(110)", "about": "Part of a network of reactions for the thermal atomic layer deposition of RhAl on itself. The slab was cut from the crystal at rev-vdW-DF2's lattice (a = 2.990 Å), and is 6.4 Å thick, with its lowest 50% of atoms held and Al and Rh outermost. In rev-vdW-DF2 it had the lowest surface energy of 8 endings of 5 low-index faces that aren't polar, each in its smallest cell, at chemical potentials midway between those of the film's equilibria with its two neighbouring solids. In rev-vdW-DF2's tests of this slab with Cl, CO and an adatom, a finer k-mesh than the energies' moved an energy of adsorption by up to 0.04 eV (2.3%), a wider cell (where the site was the same) by 0.009 eV (0.5%), and more held layers by 0.06 eV (3.7%), where the percentages are of those energies' mean size.", "method": "Plane-wave PAW DFT in our DFT code. rev-vdW-DF2 made the structures and vibrations, from starts that learned potentials proposed, and r²SCAN+rVV10, optB88-vdW and RPBE are single points on those structures. optB88-vdW is close kin to rev-vdW-DF2, so their agreement shows little, and RPBE has no dispersion, so it binds large fragments too weakly. A star marks what is adsorbed. Each fragment is alone in its cell on a clean face, where a film that grows is crowded and rough. Energies are electronic, with no zero-point energy unless they say so. The slab is Al32Rh32, with its lowest 32 atoms held, in a cell of 1.01 nm² by 25 Å, with a dipole correction. Its k-mesh is 2×2 shifted for structures and 3×3 for energies, which are extrapolated from a Gaussian smearing of 0.2 eV. Each energy had a search for lower electronic states. rev-vdW-DF2's also tested for a magnet, and the other methods have spin only where it found one. Wavenumbers are with the slab held still, so by the reduced mass the stretch of a bond to one of its atoms is too low, by up to about half where that atom is much the lighter. Reactants and products are each at their lowest found, and apart, from runs that aren't among those timed here. Atoms count as bonded within 1.22 times the sum of their covalent radii plus 0.1 Å, and hollows of different stacking aren't told apart.", "search": "The learned potential PET-MAD began 18 scans and 40 guesses with the bonds half made, and refined the lowest, which it also tried at 24 other places. Another learned potential climbed from 32 copies of the lowest tops. A second search began from a low pose of Al(CH2CHCH2)(C2H5)* that DFT had relaxed, and DFT also tried pulling that apart. DFT tried 4 of the lowest paths, and a lower one may exist. Moves between sites and conformers are taken to be faster than the step. One calculator jumped between all these structures, which is the likely cause of any warning on its trajectory's energy.", "known_errors": ["Against 15 barriers of small molecules on Ru, Rh, Ir and NiAl, derived from measurements (three are those of functionals that match molecular beams, one of them RPBE), the mean absolute error was 0.41 eV (46% of the mean size) in rev-vdW-DF2, 0.50 (55%) in r²SCAN+rVV10, 0.35 (39%) in optB88-vdW and 0.16 (18%) in RPBE. On average rev-vdW-DF2 put the 7 from the gas 0.56 eV (77%) too low, the 5 splittings on the surface 0.29 eV (31%) too low and the 3 recombinations 0.28 eV (22%) too high. In rev-vdW-DF2, 29 differences between them of over 0.2 eV (0.87 on average) were 58% off, and 86% had the right sign. So rev-vdW-DF2 missed our pass mark (0.2 eV and 25%, with differences under 50% off and 85% right in sign). RPBE met it. Trends between faces are barely tested. No measured case had a halogen, a precursor or a large ligand, or was on Mo or a silicide.", "In all 26 whole reactions that were checked against tabulated enthalpies (of metal halides, carbonyls and RuO₄), all four methods put the way from the gaseous precursor to the film too far uphill, by a mean 1.6 to 1.9 eV a molecule (47% to 57% of the mean size). Their spread doesn't show this error, and how it's shared among the steps is unknown.", "A random 162 steps were searched again on PET-MAD alone, about three times as hard and from another seed. In rev-vdW-DF2 its top was over 0.1 eV lower (about 14% of a typical barrier) in 24, and that much higher in 11. Only 10 of the lower ones were converged saddles that lead to the products, and those were at most 0.5 eV lower.", "As a test of the program alone, VASP made r²SCAN+rVV10 single points on the same structures for 1099 steps of smaller fragments without spin. Its barriers differed from our DFT code's by a mean 0.004 eV (0.6% of their mean size), and by at most 0.03."], "outcome": "The top is a saddle that was converged on DFT's forces, with a negative curvature along its mode. DFT relaxations from its two sides gave the structures before and after it. Those could stop at 0.05 eV/Å, so either may be a shelf and no true minimum.", "top_above_the_reactants_eV": {"rev-vdW-DF2": 0.98, "r²SCAN+rVV10": 1.04, "optB88-vdW": 0.84, "RPBE": 0.9, "range": "0.20 eV, 21% of their mean size (0.20 eV without RPBE)"}, "reaction_energy_eV": {"rev-vdW-DF2": 0.58, "r²SCAN+rVV10": 0.69, "optB88-vdW": 0.48, "RPBE": 0.38, "range": "0.31 eV, 58% of their mean size (0.21 eV without RPBE)", "signs": "agree"}, "rates": {"about": "By transition-state theory, at kT/h over the highest in free energy of the top and the two sides, with no tunnelling, diffusion or count of equivalent paths. Where two fragments meet, a constant is per site, and is to be multiplied by both coverages. The adsorbate's atoms vibrate harmonically on a rigid slab, with imaginary modes and those under 50 cm⁻¹ raised to that, which understates the entropy of what is loosely bound.", "°C": [200, 300, 400], "forward": {"rev-vdW-DF2_zero_point_change_to_the_top_eV": -0.09, "rev-vdW-DF2_prefactor_over_the_top_at_300_°C_per_s": "2.2e+13", "log10_rate_constant_per_s": {"rev-vdW-DF2": [3.8, 5.5, 6.7], "r²SCAN+rVV10": [3.1, 5.0, 6.3], "optB88-vdW": [5.2, 6.7, 7.7], "RPBE": [4.6, 6.2, 7.3], "range": [2.1, 1.7, 1.4], "range_without_RPBE": [2.1, 1.7, 1.4]}}, "backward": {"rev-vdW-DF2_zero_point_change_to_the_top_eV": -0.05, "rev-vdW-DF2_prefactor_over_the_top_at_300_°C_per_s": "1.0e+12", "log10_rate_constant_per_s": {"rev-vdW-DF2": [8.3, 8.9, 9.4], "r²SCAN+rVV10": [8.8, 9.4, 9.8], "optB88-vdW": [8.6, 9.2, 9.7], "RPBE": [6.9, 7.8, 8.4], "range": [1.9, 1.6, 1.4], "range_without_RPBE": [0.5, 0.5, 0.4]}}}, "in_rev-vdW-DF2": {"apart": {"Al(CH2CHCH2)(C2H5)*": "Al to 2 Al and 2 Rh; C to 1 Rh (×3)", "Al(CH2CHCH2)*": "Al to 2 Al and 2 Rh", "C2H5*": "C to 1 Rh"}, "along_the_path": {"before": {"eV_against_the_top_on_the_structures_mesh": -0.82, "parting_Al1–C2_Å": 1.98, "bonded": "Al to 2 Al and 2 Rh; C to 1 Rh (×2); C to 1 Al"}, "top": {"eV_against_the_top_on_the_structures_mesh": 0.0, "parting_Al1–C2_Å": 2.64, "bonded": "Al to 2 Al and 2 Rh; C to 1 Al"}, "after": {"eV_against_the_top_on_the_structures_mesh": -0.15, "parting_Al1–C2_Å": 3.32, "bonded": "Al to 2 Al and 2 Rh; C to 1 Al and 1 Rh"}}, "at_the_top": {"bonds_to_the_slab_Å": {"Al1–Rh(s)": [2.46, 2.47], "Al1–Al(s)": [2.65, 2.97], "C2–Al(s)": [2.14]}, "own_bonds_Å": {"C2–C5": 1.53, "C9–C12": 1.35, "Al1–C14": 1.99, "C12–C14": 1.48}, "bader_charge_e": 0.41, "bader_charges_e": {"Al1": 1.81, "C2": -0.65, "C5": 0.02, "C9": -0.1, "C12": -0.06, "C14": -0.63}, "work_function_eV": {"clean": 5.05, "with_it": 4.43}, "d_band_centre_of_the_bonded_atoms_when_clean_eV": -1.61, "largest_move_of_a_slab_atom_Å": 0.15, "wavenumbers_cm-1": "149i 33 65 74 82 91 107 151 186 199 206 231 272 351 403 491 570 638 696 843 856 916 922 965 978 981 997 1141 1167 1169 1280 1350 1357 1378 1408 1414 1430 1585 2666 2839 2874 2936 2952 2963 3019 3031 3036 3129", "structure_Å": "Al1 0.00 0.00 1.82; C2 2.28 -1.28 2.14; H3 2.13 -0.37 2.76; H4 3.40 -1.23 2.01; C5 1.94 -2.55 2.94; H6 2.40 -2.54 3.95; H7 2.30 -3.45 2.41; H8 0.85 -2.68 3.06; C9 -2.27 2.05 3.22; H10 -1.55 2.88 3.16; H11 -3.32 2.30 3.05; C12 -1.89 0.80 3.54; H13 -2.66 0.02 3.58; C14 -0.49 0.34 3.72; H15 -0.40 -0.55 4.35; H16 0.18 1.13 4.10; Al(s) -1.93 1.33 0.00; Al(s) 1.62 -1.21 0.11; Rh(s) 0.68 1.29 -0.16; Rh(s) -1.02 -1.12 -0.13"}}, "run_times": ["a search for a fragment's poses with the learned potential PET-MAD (80 atoms): 598 s on 16 vCPUs (AMD EPYC).", "a search for a step's saddles with the learned potential PET-MAD, 2 runs (80 atoms): 973 to 1,188 s each on 16 vCPUs (AMD EPYC, Intel Xeon).", "rev-vdW-DF2 search for a saddle and its ends in our DFT code, with the learned potential PET-MAD choosing the steps, 4 runs (80 atoms): 344 to 3,961 s each on 16 vCPUs (AMD EPYC, Intel Xeon).", "rev-vdW-DF2 relaxation of a slab in our DFT code (64 atoms): 21 s on 16 vCPUs (AMD EPYC).", "rev-vdW-DF2 single point on a slab in our DFT code, with a search for lower electronic states, 3 runs (64 to 80 atoms): 12 to 163 s each on 16 vCPUs (AMD EPYC).", "r²SCAN+rVV10 single point on a slab in our DFT code, with a search for lower electronic states, 2 runs (64 to 80 atoms): 72 to 384 s each on 16 vCPUs (AMD EPYC, Intel Xeon).", "optB88-vdW single point on a slab in our DFT code, with a search for lower electronic states, 2 runs (64 to 80 atoms): 21 to 60 s each on 16 vCPUs (AMD EPYC, Intel Xeon).", "RPBE single point on a slab in our DFT code, with a search for lower electronic states, 2 runs (64 to 80 atoms): 18 to 127 s each on 16 vCPUs (AMD EPYC, Intel Xeon).", "searches for saddles and their ends with a learned potential, and not DFT (80 atoms): 27 s on one shared H100.", "rev-vdW-DF2 force constants of an adsorbate by finite differences in our DFT code, 3 runs (80 atoms): 299 to 933 s each on 16 vCPUs (AMD EPYC, Intel Xeon)."]}